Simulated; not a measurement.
{"formula": "Sr2CaMgSe4", "space_group": "P2/m", "property": "electric field gradients and quadrupole couplings", "method": {"name": "r²SCAN+rVV10", "program": "dft", "known_error": "In our tests on 74 crystals, 83 quadrupole couplings of various elements lay typically 10% from the measured ones, and within 25% four times in five, though small ones can be far off."}, "notes": ["The gradients are for atoms at rest. Vzz is the tensor's principal value of largest size. A coupling is the size of eQVzz/h, for the isotope's tabulated quadrupole moment Q (Stone, IAEA, INDC(NDS)-0833, 2021). A site's number counts its element's sites in the structure's order.", "The remaining notes are on the crystal's structure and ground state.", "The gap in r²SCAN+rVV10 is typically 20 to 30% too narrow, by our tests."], "structure": {"cell": {"a": 7.32, "b": 4.219, "c": 7.316, "beta": 109.53}, "sites": [["Sr", "1a", 0, 0, 0], ["Sr", "1f", 0, 0.5, 0.5], ["Ca", "1e", 0.5, 0.5, 0], ["Mg", "1g", 0.5, 0, 0.5], ["Se", "2m", 0.2692, 0, 0.7489], ["Se", "2n", 0.2759, 0.5, 0.2671]], "relaxed_in": "r²SCAN+rVV10", "starting_structure": "a calculated one from the Alexandria database"}, "values": {"sites": {"Sr1": {"Vzz_1e21_V_per_m2": -0.87, "asymmetry": 0.71, "isotope": "87Sr", "quadrupole_coupling_size_MHz": 6.39, "highest_NQR_line_MHz": 1.02}, "Sr2": {"Vzz_1e21_V_per_m2": -1.42, "asymmetry": 0.53, "isotope": "87Sr", "quadrupole_coupling_size_MHz": 10.4, "highest_NQR_line_MHz": 1.7}, "Ca": {"Vzz_1e21_V_per_m2": 0.58, "asymmetry": 0.39, "isotope": "43Ca", "quadrupole_coupling_size_MHz": 0.577, "highest_NQR_line_MHz": 0.122}, "Mg": {"Vzz_1e21_V_per_m2": -0.148, "asymmetry": 0.73, "Vzz_axis": "along b", "isotope": "25Mg", "quadrupole_coupling_size_MHz": 0.713, "highest_NQR_line_MHz": 0.197}, "Se1": {"Vzz_1e21_V_per_m2": 5.62, "asymmetry": 0.03}, "Se2": {"Vzz_1e21_V_per_m2": -5.87, "asymmetry": 0.39}}}, "ground_state": {"method": "r²SCAN+rVV10", "program": "dft", "energy_above_hull_meV_per_atom": 49, "magnetic_order": "none"}, "run_times": {"this_property": ["r²SCAN+rVV10 single point with electric field gradients (8 atoms, 200 k-points): 19 s on 4 vCPUs (AMD EPYC)."]}}